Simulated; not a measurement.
{"formula": "Fe2RuSi", "space_group": "P4mm", "property": "altermagnetism and spin splitting", "method": {"name": "r²SCAN", "program": "dft", "known_error": "Its classing of a given order agreed with a second analysis for all 137 antiferromagnets in our tests, so it is as sure as the calculated order and structure."}, "notes": ["The remaining notes are on the crystal's structure and ground state.", "r²SCAN puts the magnetic metals Cr, Fe and Co too low in energy beside many of their compounds, so one that has been made can seem unstable, most of all where that element is among its competing phases.", "r²SCAN can give a metal moments that are too large, or that the real one lacks, and can choose the wrong order."], "caution": "The crystal's structure or ground state is in some doubt; see the notes after the results.", "values": {"is_altermagnet": false, "largest_spin_moment_within_a_sphere_μB": 3.04}, "structure": {"cell": {"a": 2.914, "c": 5.629}, "sites": [["Fe", "1a", 0, 0, 0], ["Fe", "1b", 0.5, 0.5, 0.2383], ["Ru", "1a", 0, 0, 0.5192], ["Si", "1b", 0.5, 0.5, 0.7657]], "relaxed_in": "r²SCAN", "starting_structure": "a calculated one from the Alexandria database"}, "ground_state": {"method": "r²SCAN", "program": "dft", "energy_above_hull_meV_per_atom": 87, "magnetic_order": "antiferromagnetic"}, "notes_on_the_results": {"notes": ["In the calculated order, spins are parallel out to 4.12 Å, and opposed in all of the Fe1–Fe2 pairs at 4.76 Å and in none at 4.80 Å. An element's sites are numbered as they come in the structure. The real crystal's pattern can be another.", "It isn't an altermagnet, since a translation takes one spin's atoms to the other's, which makes the two spins' bands the same at every k-point. None of the orders that were searched is one.", "The remaining notes are on the crystal's structure and ground state.", "Another structure of this formula, one built by analogy in space group F-43m, lies 54 meV per atom below the crystal."]}}